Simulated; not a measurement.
{"formula": "La2Au4SnSb", "space_group": "P-3m1", "property": "Mössbauer parameters", "of": {"nucleus": "121Sb"}, "method": {"name": "r²SCAN", "program": "dft", "known_error": "In our tests its isomer shifts missed 16 measured ones by 0.5 mm/s on average, and its quadrupole couplings missed 83 measured ones of various elements, three of them Sb's, by 10% in the median."}, "notes": ["The parameters are for atoms at rest. Velocities are for the γ ray of 37.13 keV. The coupling is eQVzz, for the ground level's tabulated quadrupole moment Q of −543 mb (Stone, IAEA, INDC(NDS)-0833, 2021).", "The isomer shift is against InSb, from the density at the nucleus by a straight line that is fitted to the measured shifts of 16 sites. In our tests that line put InSb itself at +0.47 mm/s, and not at zero. How well it ranks similar crystals hasn't been tested.", "Spin–orbit coupling is left out, which can move the gradients at and beside Au, Sn and Sb. In our tests it moved some heavy elements' by next to nothing, and Bi's in Bi₂Se₃ by over half."], "structure": {"cell": {"a": 4.804, "c": 9.691}, "sites": [["La", "2d", "1/3", "2/3", 0.2532], ["Au", "2d", "1/3", "2/3", 0.6075], ["Au", "2d", "1/3", "2/3", 0.9068], ["Sn", "1a", 0, 0, 0], ["Sb", "1b", 0, 0, 0.5]], "relaxed_in": "r²SCAN", "starting_structure": "a calculated one from the Open Quantum Materials Database"}, "values": {"sites": {"Sb": {"isomer_shift_mm_per_s": -0.27, "quadrupole_coupling_mm_per_s": 9.29, "Vzz_1e21_V_per_m2": -21.2, "asymmetry": 0, "Vzz_axis": "along c"}}}, "ground_state": {"method": "r²SCAN", "program": "dft", "energy_above_hull_meV_per_atom": 21, "magnetic_order": "none"}, "notes_on_the_results": {"notes": ["By Löwdin's projections, Sb's valence shell holds 1.71 s and 3.75 p electrons, of which the p orbital along the axis of Vzz holds 1.34 electrons, and the two across it 1.21 each on average. These counts move charge from anions to cations, so they compare only between sites with like neighbours, and to about 0.03 electron. In our tests an imbalance of under 0.2 electron followed the gradient poorly. In a few test crystals an s electron was worth about −19 mm/s of shift, and a p electron +1."]}, "run_times": {"this_property": ["r²SCAN single point with electric field gradients, 2 runs (8 atoms): 9 s (1,125 k-points) and 18 s (2,601 k-points) on 16 vCPUs (AMD EPYC).", "r²SCAN single point (8 atoms, 500 k-points): 23 s on 4 vCPUs (AMD EPYC).", "Together these used 8.7 vCPU-minutes."]}}